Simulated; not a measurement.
{"step": "Rh(CH2CHCH2)2* → Rh(CH2CHCH2)(CH2CHCH)* + H*", "face": "Rh(211)", "about": "Part of a network of reactions for the thermal atomic layer deposition of Rh on itself. The slab was cut from the crystal at rev-vdW-DF2's lattice (a = 3.811 Å), and is 8.4 Å thick, with its lowest 50% of atoms held. It has (111) terraces three atoms wide, between (100) steps. In rev-vdW-DF2's tests of this slab with Cl, CO and an adatom, a finer k-mesh than the energies' moved an energy of adsorption by up to 0.02 eV (1.3%), a wider cell (where the site was the same) by 0.006 eV (0.4%), and more held layers by 0.03 eV (1.7%), where the percentages are of those energies' mean size. The clean slab has no moment in rev-vdW-DF2, but r²SCAN+rVV10 has a magnetic state that is 2 meV an atom lower, which isn't used.", "method": "Plane-wave PAW DFT in our DFT code. rev-vdW-DF2 made the structures and vibrations, from starts that learned potentials proposed, and r²SCAN+rVV10, optB88-vdW and RPBE are single points on those structures. optB88-vdW is close kin to rev-vdW-DF2, so their agreement shows little, and RPBE has no dispersion, so it binds large fragments too weakly. A star marks what is adsorbed. Each fragment is alone in its cell on a clean face, where a film that grows is crowded and rough. Energies are electronic, with no zero-point energy unless they say so. The slab is Rh72, with its lowest 36 atoms held, in a cell of 1.07 nm² by 25 Å, with a dipole correction. Its k-mesh is 2×2 shifted for structures and 3×3 for energies, which are extrapolated from a Gaussian smearing of 0.2 eV. Each energy had a search for lower electronic states. rev-vdW-DF2's also tested for a magnet, and the other methods have spin only where it found one. Wavenumbers are with the slab held still, so by the reduced mass the stretch of a bond to one of its atoms is too low, by up to about half where that atom is much the lighter. Reactants and products are each at their lowest found, and apart, from runs that aren't among those timed here. Atoms count as bonded within 1.22 times the sum of their covalent radii plus 0.1 Å, and hollows of different stacking aren't told apart.", "search": "The learned potential PET-MAD began 18 scans and 40 guesses with the bonds half made, and refined the lowest, which it also tried at 24 other places. Another learned potential climbed from 32 copies of the lowest tops. DFT tried 4 of the lowest paths, and a lower one may exist. Moves between sites and conformers are taken to be faster than the step. One calculator jumped between all these structures, which is the likely cause of any warning on its trajectory's energy.", "known_errors": ["Against 15 barriers of small molecules on Ru, Rh, Ir and NiAl, derived from measurements (three are those of functionals that match molecular beams, one of them RPBE), the mean absolute error was 0.41 eV (46% of the mean size) in rev-vdW-DF2, 0.50 (55%) in r²SCAN+rVV10, 0.35 (39%) in optB88-vdW and 0.16 (18%) in RPBE. On average rev-vdW-DF2 put the 7 from the gas 0.56 eV (77%) too low, the 5 splittings on the surface 0.29 eV (31%) too low and the 3 recombinations 0.28 eV (22%) too high. In rev-vdW-DF2, 29 differences between them of over 0.2 eV (0.87 on average) were 58% off, and 86% had the right sign. So rev-vdW-DF2 missed our pass mark (0.2 eV and 25%, with differences under 50% off and 85% right in sign). RPBE met it. Trends between faces are barely tested. No measured case had a halogen, a precursor or a large ligand, or was on Mo or a silicide.", "In all 26 whole reactions that were checked against tabulated enthalpies (of metal halides, carbonyls and RuO₄), all four methods put the way from the gaseous precursor to the film too far uphill, by a mean 1.6 to 1.9 eV a molecule (47% to 57% of the mean size). Their spread doesn't show this error, and how it's shared among the steps is unknown.", "A random 162 steps were searched again on PET-MAD alone, about three times as hard and from another seed. In rev-vdW-DF2 its top was over 0.1 eV lower (about 14% of a typical barrier) in 24, and that much higher in 11. Only 10 of the lower ones were converged saddles that lead to the products, and those were at most 0.5 eV lower.", "As a test of the program alone, VASP made r²SCAN+rVV10 single points on the same structures for 1099 steps of smaller fragments without spin. Its barriers differed from our DFT code's by a mean 0.004 eV (0.6% of their mean size), and by at most 0.03."], "outcome": "The top is a saddle that was converged on DFT's forces, with a negative curvature along its mode. DFT relaxations from its two sides gave the structures before and after it. Those could stop at 0.05 eV/Å, so either may be a shelf and no true minimum.", "top_above_the_reactants_eV": {"rev-vdW-DF2": 0.56, "r²SCAN+rVV10": 0.59, "optB88-vdW": 0.57, "RPBE": 0.54, "range": "0.05 eV, 9% of their mean size (0.03 eV without RPBE)"}, "reaction_energy_eV": {"rev-vdW-DF2": -0.25, "r²SCAN+rVV10": -0.31, "optB88-vdW": -0.12, "RPBE": -0.1, "range": "0.21 eV, 108% of their mean size (0.19 eV without RPBE)", "signs": "agree"}, "rates": {"about": "By transition-state theory, at kT/h over the highest in free energy of the top and the two sides, with no tunnelling, diffusion or count of equivalent paths. Where two fragments meet, a constant is per site, and is to be multiplied by both coverages. The adsorbate's atoms vibrate harmonically on a rigid slab, with imaginary modes and those under 50 cm⁻¹ raised to that, which understates the entropy of what is loosely bound.", "°C": [200, 300, 400], "forward": {"rev-vdW-DF2_zero_point_change_to_the_top_eV": -0.12, "rev-vdW-DF2_prefactor_over_the_top_at_300_°C_per_s": "1.5e+13", "log10_rate_constant_per_s": {"rev-vdW-DF2": [8.4, 9.3, 9.9], "r²SCAN+rVV10": [8.0, 9.0, 9.7], "optB88-vdW": [8.3, 9.2, 9.8], "RPBE": [8.6, 9.4, 10.1], "range": [0.6, 0.4, 0.4], "range_without_RPBE": [0.4, 0.3, 0.2]}}, "backward": {"rev-vdW-DF2_zero_point_change_to_the_top_eV": 0.07, "rev-vdW-DF2_prefactor_over_the_top_at_300_°C_per_s": "1.5e+13", "log10_rate_constant_per_s": {"rev-vdW-DF2": [3.7, 5.4, 6.6], "r²SCAN+rVV10": [2.7, 4.6, 5.9], "optB88-vdW": [5.1, 6.5, 7.5], "RPBE": [5.5, 6.9, 7.8], "range": [2.8, 2.3, 1.9], "range_without_RPBE": [2.4, 1.9, 1.6]}}}, "in_rev-vdW-DF2": {"apart": {"Rh(CH2CHCH2)2*": "Rh to 5 Rh; C to 2 Rh (×2); H to 1 Rh (×2); C to 1 Rh", "Rh(CH2CHCH2)(CH2CHCH)*": "Rh to 5 Rh; C to 1 Rh (×2); H to 1 Rh (×2); C to 2 Rh (×2)", "H*": "H to 2 Rh"}, "along_the_path": {"before": {"eV_against_the_top_on_the_structures_mesh": -0.34, "parting_C2–H4_Å": 1.14, "bonded": "Rh to 5 Rh; C to 2 Rh; H to 1 Rh; C to 1 Rh (×3)"}, "top": {"eV_against_the_top_on_the_structures_mesh": 0.0, "parting_C2–H4_Å": 1.63, "bonded": "Rh to 5 Rh; C to 2 Rh; H to 1 Rh; C to 1 Rh (×3)"}, "after": {"eV_against_the_top_on_the_structures_mesh": -0.52, "parting_C2–H4_Å": 2.85, "bonded": "Rh to 5 Rh; C to 2 Rh; H to 2 Rh; C to 1 Rh (×2)"}}, "at_the_top": {"bonds_to_the_slab_Å": {"Rh1–Rh(s)": [2.65, 2.67, 2.68, 2.7, 2.71], "C2–Rh(s)": [2.03, 2.14], "H4–Rh(s)": [1.62], "C5–Rh(s)": [2.27], "C10–Rh(s)": [2.16], "C13–Rh(s)": [2.19]}, "own_bonds_Å": {"C2–C5": 1.43, "Rh1–C7": 2.14, "C5–C7": 1.45, "C10–C13": 1.42, "Rh1–C15": 2.1, "C13–C15": 1.47}, "bader_charge_e": -0.2, "bader_charges_e": {"Rh1": 0.21, "C2": -0.21, "C5": -0.07, "C7": -0.1, "C10": -0.1, "C13": -0.08, "C15": -0.1}, "work_function_eV": {"clean": 5.15, "with_it": 4.39}, "d_band_centre_of_the_bonded_atoms_when_clean_eV": -1.73, "largest_move_of_a_slab_atom_Å": 0.14, "wavenumbers_cm-1": "768i 75 84 85 105 113 134 155 174 279 327 336 375 393 400 424 476 506 584 637 658 709 820 840 884 901 905 927 944 949 987 1044 1152 1179 1196 1221 1347 1358 1399 1420 1452 1858 2843 2938 2946 2986 3006 3010 3020 3027 3102", "structure_Å": "Rh1 0.00 0.00 0.86; C2 0.67 -3.66 1.66; H3 0.12 -4.47 2.16; H4 2.23 -4.15 1.66; C5 0.52 -2.36 2.23; H6 -0.26 -2.29 3.00; C7 1.33 -1.19 2.04; H8 2.28 -1.35 1.51; H9 1.43 -0.52 2.91; C10 -3.12 -1.26 2.15; H11 -4.20 -1.44 2.20; H12 -2.50 -2.06 2.57; C13 -2.63 0.07 2.11; H14 -3.36 0.90 2.02; C15 -1.26 0.44 2.48; H16 -1.10 1.52 2.59; H17 -0.86 -0.12 3.35; Rh(s) -1.03 0.87 -1.43; Rh(s) 1.08 -0.87 -1.43; Rh(s) 1.39 1.67 -0.64; Rh(s) -2.46 -0.86 0.14; Rh(s) -0.35 -2.57 0.13; Rh(s) 1.81 -4.29 0.10"}}, "run_times": ["a search for a fragment's poses with the learned potential PET-MAD (89 atoms): 781 s on 16 vCPUs (AMD EPYC).", "a search for a step's saddles with the learned potential PET-MAD (89 atoms): 516 s on 16 vCPUs (AMD EPYC).", "rev-vdW-DF2 search for a saddle and its ends in our DFT code, with the learned potential PET-MAD choosing the steps, 2 runs (89 atoms): 1,402 to 1,730 s each on 16 vCPUs (Intel Xeon).", "rev-vdW-DF2 relaxation of a slab in our DFT code (72 atoms): 34 s on 16 vCPUs (AMD EPYC).", "rev-vdW-DF2 single point on a slab in our DFT code, with a search for lower electronic states, 3 runs (72 to 89 atoms): 25 to 417 s each on 16 vCPUs (AMD EPYC).", "r²SCAN+rVV10 single point on a slab in our DFT code, with a search for lower electronic states, 2 runs (72 to 89 atoms): 122 to 177 s each on 16 vCPUs (AMD EPYC).", "optB88-vdW single point on a slab in our DFT code, with a search for lower electronic states, 2 runs (72 to 89 atoms): 38 to 54 s each on 16 vCPUs (AMD EPYC).", "RPBE single point on a slab in our DFT code, with a search for lower electronic states, 2 runs (72 to 89 atoms): 29 to 72 s each on 16 vCPUs (AMD EPYC).", "searches for saddles and their ends with a learned potential, and not DFT (89 atoms): 24 s on one shared H100.", "rev-vdW-DF2 force constants of an adsorbate by finite differences in our DFT code, 3 runs (89 atoms): 507 to 920 s each on 16 vCPUs (AMD EPYC, Intel Xeon)."]}